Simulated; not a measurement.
{"formula": "EuB6", "space_group": "Pm-3m", "property": "the elastic constants, and the bulk, shear and Young's moduli", "method": {"name": "small strains, starting from the crystal as relaxed in optB86b-vdW", "program": "VASP 6.6.1", "run_in": "optB86b-vdW", "as_run": ["VASP strained the relaxed crystal, in optB86b-vdW."], "in_general": "The cell is strained slightly along each independent direction, its atoms are relaxed, and the elastic constants are read from the stresses, in the ground state's own method and magnetic order. The moduli are Hill's means for a dense polycrystal at 0 K. They say how a perfect crystal gives at first, and nothing of when it yields or breaks. Our DFT code, VASP or ABINIT gives the forces and stresses, and our own scripts fit the constants to them. Outside our DFT code they also relax the atoms, and they correct VASP's stress for its cutoff."}, "notes": ["VASP strained the relaxed crystal, in optB86b-vdW."], "caution": "Some of these results are doubtful; see the notes after them.", "values": {"bulk_modulus_in_GPa": 157, "shear_modulus_in_GPa": 106, "Young's_modulus_in_GPa": 260}, "structure": {"cell": {"a": 4.145}, "sites": [["Eu", "1a", 0, 0, 0], ["B", "6f", 0.2004, 0.5, 0.5]], "relaxed_in": "optB86b-vdW", "starting_structure": "a measured one from the Crystallography Open Database"}, "notes_on_the_results": {"notes": ["Elastic constants in GPa (atoms relaxed under strains of about 2%): C₁₁ = 442, C₁₂ = 13.7, C₄₄ = 63.8.", "A polycrystal, by Hill's mean: bulk modulus 157 GPa, shear modulus 106 GPa, Young's modulus 260 GPa, Poisson's ratio 0.22. The crystal is so anisotropic that the mean is only a rough guide, since Reuss's and Voigt's bounds put the shear modulus between 88.7 and 124 GPa."]}, "run_times": {"this_calculation": ["The learned potential PET-OMat, finite-difference Hessian to precondition DFT's relaxation, 3 runs (7 atoms): 11 to 12 s each on 4 vCPUs (AMD EPYC), summing to 35 s.", "VASP, optB86b-vdW relaxation in a fixed cell for the elastic constants, 3 runs (7 atoms, 16×16×16 k-mesh, spin-polarised): from 2.4 min (2 steps) to 14 min (3 steps) on 16 vCPUs, summing to 27 min.", "Together these used 7.2 vCPU-hours."]}}